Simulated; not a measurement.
{"formula": "LaNi2Al", "space_group": "Pmma", "property": "electric field gradients and quadrupole couplings", "method": {"name": "r²SCAN", "program": "our DFT code", "known_error": "In our tests on 74 crystals, 83 quadrupole couplings of various elements lay typically 10% from the measured ones, and within 25% four times in five, though small ones can be far off."}, "notes": ["The gradients are for atoms at rest. Vzz is the tensor's principal value of largest size. A coupling is the size of eQVzz/h, for the isotope's tabulated quadrupole moment Q (Stone, IAEA, INDC(NDS)-0833, 2021). A site's number counts its element's sites in the structure's order."], "caution": "Some of these results are doubtful; see the notes after them.", "structure": {"cell": {"a": 5.219, "b": 4.058, "c": 6.774}, "sites": [["La", "2e", 0.25, 0, 0.2938], ["Ni", "2b", 0, 0.5, 0], ["Ni", "2e", 0.25, 0, 0.88], ["Al", "2f", 0.25, 0.5, 0.6879]], "relaxed_in": "r²SCAN", "starting_structure": "a calculated one from the Alexandria database"}, "values": {"sites": {"La": {"Vzz_1e21_V_per_m2": -2.85, "asymmetry": 0.69, "isotope": "139La", "quadrupole_coupling_size_MHz": 14.2, "highest_NQR_line_MHz": 2.89}, "Ni1": {"Vzz_1e21_V_per_m2": 2.97, "asymmetry": 0.27, "isotope": "61Ni", "quadrupole_coupling_size_MHz": 11.6, "highest_NQR_line_MHz": 5.88}, "Ni2": {"Vzz_1e21_V_per_m2": -3.32, "asymmetry": 0.21, "isotope": "61Ni", "quadrupole_coupling_size_MHz": 13.0, "highest_NQR_line_MHz": 6.55}, "Al": {"Vzz_1e21_V_per_m2": 1.61, "asymmetry": 0.46, "Vzz_axis": "along a", "isotope": "27Al", "quadrupole_coupling_size_MHz": 5.7, "highest_NQR_line_MHz": 1.65}}}, "ground_state": {"method": "r²SCAN", "program": "our DFT code", "energy_above_hull_meV_per_atom": 53, "magnetic_order": "none"}, "notes_on_the_results": {"notes": ["By Löwdin's projections, Al's p orbital along the axis of Vzz holds 0.74 electrons, and the two across it 0.81 each on average. These counts move charge from anions to cations, so they compare only between sites with like neighbours, and to about 0.03 electron. In our tests an imbalance of under 0.2 electron followed the gradient poorly.", "The gradient at Ni1 and Ni2 is less sure than the known error says. In our repeats of gradients over 0.3 × 10²¹ V/m² that passed our other checks, our DFT code's and VASP's sizes differed by over a quarter at 17 of 48 sites of Ni and 12 of 44 of Ir, against 4% of all others.", "At La, Ni1 and Ni2, a coarser mesh of k-points may change the gradient by up to a quarter, or by 0.04 × 10²¹ V/m² where it is small.", "The remaining notes are on the crystal's structure and ground state.", "The crystal lies 53 meV per atom above another structure of this formula, one from Alexandria in space group R-3m."]}, "run_times": {"this_property": ["Our DFT code, r²SCAN single point with electric field gradients, 2 runs (8 atoms): 18 s (1,260 k-points) and 31 s (2,700 k-points) on 16 vCPUs (Intel Xeon).", "Our DFT code, r²SCAN single point (8 atoms, 600 k-points): 59 s on 4 vCPUs (Intel Xeon).", "Together these used 17 vCPU-minutes."]}}